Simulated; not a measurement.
{"property": "how strain changes a point defect's energies", "host": "bcc W", "formula": "W", "defect": "Mo on a site of W", "symbol": "Mo_W", "method": "Plane-wave PAW DFT, in a supercell of 128 sites with 6×6×6 k-points, Methfessel–Paxton smearing of 0.2 eV and the defect's own symmetry, at 0 K and without vibrations, dispersion or spin–orbit coupling. It started on that site and was rattled and relaxed, and no other site was searched. PBEsol relaxed the atoms to 0.005 eV/Å without strain, and to 0.01 at each strain of the series. r²SCAN and RPBE each moved the atoms again, without strain. Each method has its own lattice and elastic constants, and its cutoff's middle is 390 eV in PBEsol, 450 eV in r²SCAN and 390 eV in RPBE. Each relaxed cell was searched for lower electronic states of that symmetry. A strained one starts from the unstrained structure and magnetic order, so another form may come lower under strain. Dipoles come from the stress less the perfect supercell's, averaged over the defect's own symmetry.", "known_error": "On about 4×4×4 k-points the main method (PBEsol, or RPBE in Fe, Co and Ni) missed 63 measured volumes of solutes and vacancies in elemental metals by just over 25% of their mean size on average, with every clear sign right, which narrowly fails a mark that was set beforehand. It was worst in iron and for both vacancies that were checked, whose contractions came out about twice the measured ones. No compound was checked. The series' departures from straight lines depend on the k-mesh, and are unsure.", "definitions": "Strain and stress are positive in tension. The conventional cell's a lies along x and its b in the plane of x and y, and tensors are listed as xx, yy, zz, yz, xz and xy. The elastic dipole is minus the formation energy's slope in the strain, with the atoms' chemical potentials fixed. The relaxation volume is that energy's slope in the pressure, where 1 Å³ is 6.24 meV/GPa. It's the crystal's change of volume at a fixed number of sites. An atom's listed neighbours are only its nearest, and may leave out bonds that are over about a tenth longer. Under biaxial strain the crystal is a film on the named plane with a free face, and under uniaxial stress a bar along the named direction with free sides, both by linear elasticity.", "notes": [], "host_crystal": {"space_group": "Im-3m", "a_b_c_Å": {"PBEsol": [3.154, 3.154, 3.154], "r²SCAN": [3.169, 3.169, 3.169], "RPBE": [3.197, 3.197, 3.197]}, "volume_per_atom_Å3": {"PBEsol": 15.69, "r²SCAN": 15.91, "RPBE": 16.34}, "bulk_modulus_GPa": {"PBEsol": 322, "r²SCAN": 319, "RPBE": 293}, "elastic_constants_in_PBEsol_GPa": {"C11": 549, "C12": 209, "C44": 149}}, "structure_in_PBEsol": {"point_group_within_0.04_Å": "m-3m", "in_words": "One Mo has 8 W at 2.73 Å, and lies on a site of W, which in the perfect crystal has 8 neighbours at a mean 2.73 Å.", "nearest_atoms_Å": ["Mo 0.00 0.00 0.00", "W 1.58 1.58 -1.58", "W -1.58 -1.58 1.58", "W -1.58 -1.58 -1.58", "W -1.58 1.58 -1.58", "W 1.58 1.58 1.58", "W 1.58 -1.58 -1.58", "W 1.58 -1.58 1.58", "W -1.58 1.58 1.58"]}, "Bader_charges_and_volumes_in_PBEsol": "Mo +0.12 e and 14.6 Å³", "elastic_dipole_eV": {"PBEsol": [-0.7, -0.7, -0.7, 0.0, 0.0, 0.0], "r²SCAN": [-0.5, -0.5, -0.5, 0.0, 0.0, 0.0], "RPBE": [-0.6, -0.6, -0.6, 0.0, 0.0, 0.0]}, "relaxation_volume_Å3": {"PBEsol": -0.3, "r²SCAN": -0.3, "RPBE": -0.3}, "slopes_of_the_formation_energy": {"meV_per_%_of_biaxial_strain": {"(1 1 0)": {"PBEsol": 8, "r²SCAN": 6, "RPBE": 7}}, "meV_per_%_of_strain_under_uniaxial_stress": {"[1 0 0]": {"PBEsol": 3, "r²SCAN": 2, "RPBE": 3}}}, "agreement_of_the_methods": "Each of the defect's volumes and slopes has 3 methods. All are close to zero in every method.", "series_in_PBEsol": {"hydrostatic_pressure": {"volume_change_%": [-1.5, 0.0, 1.5], "pressure_GPa": [5.0, 0.0, -4.67], "defect": {"change_in_formation_energy_meV": [-11, 0, 10], "mean_distance_from_Mo_to_its_8_nearest_W_Å": [2.716, 2.73, 2.743]}}, "biaxial_strain_on_(1 1 0)": {"strain_%": [-2.0, -1.0, 0.0, 1.0, 2.0], "stress_GPa": [-12.59, -5.97, 0.0, 5.35, 10.14], "volume_change_per_unit_strain": 1.17, "defect": {"change_in_formation_energy_meV": [-23, -10, 0, 6, 10], "mean_distance_from_Mo_to_its_8_nearest_W_Å": [2.708, 2.718, 2.73, 2.74, 2.751]}}, "uniaxial_stress_along_[1 0 0]": {"strain_%": [-1.0, 0.0, 1.0], "stress_GPa": [-4.45, 0.0, 4.21], "volume_change_per_unit_strain": 0.45, "defect": {"change_in_formation_energy_meV": [-3, 0, 3], "mean_distance_from_Mo_to_its_8_nearest_W_Å": [2.726, 2.73, 2.734]}}}, "run_times": ["PBEsol relaxation, in the DFT code (128 atoms): 70 s on 32 vCPUs (Intel Xeon).", "PBEsol relaxation and search for lower states of the perfect supercell, in the DFT code (128 atoms): 66 s on 32 vCPUs (AMD EPYC).", "PBEsol relaxation and search for lower states, in the DFT code (128 atoms): 319 s on 32 vCPUs (Intel Xeon).", "PBEsol relaxations and searches for lower states under strain of the perfect supercell, in the DFT code, 3 runs (128 atoms): 230 to 774 s each on 32 vCPUs (AMD EPYC).", "PBEsol relaxations and searches for lower states under strain, in the DFT code, 3 runs (128 atoms): 1,007 to 2,191 s each on 32 vCPUs (AMD EPYC, Intel Xeon).", "r²SCAN relaxation and search for lower states of the perfect supercell, in the DFT code (128 atoms): 96 s on 32 vCPUs (AMD EPYC).", "r²SCAN relaxation and search for lower states, in the DFT code (128 atoms): 455 s on 32 vCPUs (AMD EPYC).", "RPBE relaxation and search for lower states of the perfect supercell, in the DFT code (128 atoms): 68 s on 32 vCPUs (AMD EPYC).", "RPBE relaxation and search for lower states, in the DFT code (128 atoms): 302 s on 32 vCPUs (Intel Xeon)."]}